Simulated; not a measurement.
{"formula": "MgCrSnCl6", "space_group": "Cc", "property": "magnetic ground state among collinear orders", "method": {"name": "r²SCAN+U+rVV10 (U = 1 eV on Cr)", "program": "dft", "known_error": "On oxides and halides with a U in our tests, it told rightly whether a magnet has a net moment or is an antiferromagnet in 158 of 184, missed measured ordered moments by 0.3 μB on average, and gave an order to 10 of 11 that really have none. Its competing phases and elements may have used any of our builds. Put on one zero, their energies agreed within 0.13 meV per atom in nine of ten, but about one magnetic run in fifty ended in another state."}, "notes": ["The moments are spins alone, and a site's is that within a sphere whose radius is about 0.4 of its atom's shortest bond.", "The values with spin–orbit coupling rest on a further run, with no atom moved and the spins started along c. All the others leave it out.", "In our tests on five chlorides and bromides, the gap in r²SCAN with a U was up to 1.5 eV too narrow.", "With a U, an order of the d orbitals can distort a crystal far more than it really does."], "caution": "Some of these results are doubtful; see the notes after them.", "values": {"magnetic_order": "ferromagnetic", "kind_of_order_is_decided_in_this_method": false, "net_moment_μB_per_formula_unit": 4.0, "magnetisation_T": 0.21, "site_moments_μB": {"Cr": 3.44}, "with_spin_orbit": {"sizes_of_spin_moments_μB": {"Cr": 3.44}, "net_spin_moment_μB_per_formula_unit": 4.0}, "without_it_on_the_same_k_points": {"sizes_of_spin_moments_μB": {"Cr": 3.44}, "net_spin_moment_μB_per_formula_unit": 4.0}, "list_of_orders": [{"order": "parallel spins", "energy_meV_per_magnetic_atom": 0}, {"order": "spins opposed in none of the Cr–Cr pairs at 6.33 Å, none at 6.51 Å, half at 7.09 Å and half at 7.19 Å", "energy_meV_per_magnetic_atom": 0.0}, {"order": "spins opposed in none of the Cr–Cr pairs at 6.33 Å, none at 6.51 Å, all at 7.09 Å and all at 7.19 Å", "energy_meV_per_magnetic_atom": 0.0}, {"order": "spins opposed in all of the Cr–Cr pairs at 6.33 Å, half at 6.51 Å, half at 7.09 Å and all at 7.19 Å", "energy_meV_per_magnetic_atom": 0.2}]}, "structure": {"cell": {"a": 6.333, "b": 11.384, "c": 12.266, "beta": 91.75}, "sites": [["Mg", "4a", 0, 0.1646, 0], ["Cr", "4a", 0.0001, 0.1646, 0.5], ["Sn", "4a", 0.4828, 0.0028, 0.7512], ["Cl", "4a", 0.1371, 0.0121, 0.8711], ["Cl", "4a", 0.1691, 0.3081, 0.3891], ["Cl", "4a", 0.1763, 0.3191, 0.8913], ["Cl", "4a", 0.31, 0.1707, 0.1268], ["Cl", "4a", 0.3135, 0.1823, 0.6177], ["Cl", "4a", 0.3593, 0.4953, 0.1024]], "relaxed_in": "r²SCAN+U+rVV10 (U = 1 eV on Cr)", "starting_structure": "a calculated one from the Alexandria database"}, "ground_state": {"method": "r²SCAN+U+rVV10", "program": "dft", "energy_above_hull_meV_per_atom": 34}, "notes_on_the_results": {"notes": ["By their coarse meshes of k-points, the list's energies can be several meV off.", "The lowest orders that were compared lie within 1 meV per magnetic atom of each other, so in this method the crystal would order only below about 10 K, if at all, unless other pairs of spins couple more strongly.", "The crystal's relaxation began in space group P-31c with 18 atoms in the primitive cell, and didn't keep that symmetry.", "The magnetic order is undecided, since the lowest states are too close to rank with confidence. One of them has opposed spins and no net moment, and the values are for another.", "This is the lowest state found from 12 collinear starts. The list's distances and energies, per Cr, are from rougher runs with fewer k-points, on the structure relaxed from parallel spins. With the full k-points, and relaxed only where that promised a gain, the best other state (spins opposed in none of the pairs at 6.33 Å, none at 6.51 Å, all at 7.09 Å and all at 7.19 Å) lies within 0.1 meV per Cr of it. The gap depends on the order: in r²SCAN+U+rVV10 and on the same k-points, another state, with opposed spins and no net moment, has a gap that is 0.09 eV wider. The list leaves out further states, from +0.2 up.", "The electrons with a U may settle in several states, and this is the lowest that a search found in this cell. The orbitals with a U have less symmetry than the starting structure, and the atoms were free to follow. A run that starts from free atoms' orbitals, with high parallel spins, ends instead in a metal. That lies 18 meV per atom above the lowest state that a search of the orbitals finds, with both on a starting guess that a learned potential had relaxed and DFT hadn't."]}}